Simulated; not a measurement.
{"formula": "Au3SbS3", "space_group": "R3c", "property": "point defect", "of": {"defect": "interstitial H"}, "method": {"name": "r²SCAN supercell at one k-point, searched from several starting structures in PBEsol, corrected for its size, and set against HSE06's band edges", "program": "VASP 6.6.1, with our DFT code for the band edges and the permittivity, and pydefect 0.10.1 for the correction"}, "notes": ["Charges from +3 to −1 were calculated, in a supercell of 56 atoms whose images lie 11.0 Å apart. There, at one mean-value k-point, away from Γ, VASP relaxed 16 defect structures with PBEsol, and then, with r²SCAN, the best at each charge that the defect held. A relaxation stops, often at its first step in the second functional, once it is predicted to gain under 4 meV more in the first or 8 meV in the second, and that gain is counted. One that runs out of steps may have up to 50 meV left. The size correction (after Kumagai and Oba) uses a static permittivity of 11.7 to 12.6 by axis.", "H₂ is taken as no richer than at 1000 K and 1 bar, and all else is at 0 K. Steam and hydrogen's other gaseous compounds are counted only as solids at 0 K, so in a crystal that hydrogen reduces easily the true formation energy is higher.", "The remaining notes are on the crystal's structure and ground state.", "The gap in r²SCAN is typically 20 to 30% too narrow, by our tests."], "caution": "Some of these results are doubtful; see the notes after them.", "values": {"host_band_gap_eV": 2.01, "stable_charges": [1, 0, -1], "transition_levels": [{"charges": "+1/0", "above_valence_band_eV": 1.46, "below_conduction_band_eV": 0.55}, {"charges": "0/-1", "above_valence_band_eV": 1.63, "below_conduction_band_eV": 0.38}], "formation_energy_with_fermi_level_at_valence_band_top_eV": {"+1": 0.14, "0": 1.6, "-1": 3.22}, "formation_energy_with_fermi_level_in_mid_gap_eV": 1.14, "growth_for_these_energies": {"favours_the_defect": "most", "chemical_potentials_from_elements_at_0_K_eV": {"H": -0.71}, "in_equilibrium_with": ["H₂ gas at 1000 K and 1 bar"]}, "unpaired_electrons": {"+1": 0, "0": 1, "-1": 0}, "capture_of_a_carrier": {"charge_before": 0, "captures": "hole", "zero_phonon_line_eV": 1.46, "relaxation_energy_eV": 0.17, "mean_phonon_energy_meV": 27, "huang_rhys_factor": null, "classical_barrier_to_nonradiative_capture_eV": 2.44, "emission_peak_if_radiative_eV": 1.29, "emission_width_at_300_K_eV": 0.23}}, "structure": {"cell": {"a": 10.952, "c": 9.267}, "sites": [["Au", "18b", 0.0628, 0.281, 0], ["Sb", "6a", 0, 0, 0.3147], ["S", "18b", 0.2102, 0.4445, 0.831]], "relaxed_in": "r²SCAN", "starting_structure": "a guess, made by putting other elements into another crystal's structure, and relaxing or resizing it with learned potentials"}, "ground_state": {"method": "r²SCAN", "program": "our DFT code", "energy_above_hull_meV_per_atom": 3, "magnetic_order": "none"}, "notes_on_the_results": {"notes": ["Aligned by the mean electrostatic potential, HSE06's valence-band top lies 0.34 eV below r²SCAN's, and its conduction-band bottom 0.13 eV above r²SCAN's, whose gap is 1.54 eV with the supercell's settings. These values leave out spin–orbit coupling, which narrows the ground state's gap by 0.09 eV. Unless it is said below, a deep level stays put while those edges move, so its depth changes by that edge's shift.", "At a charge of +1, it has 1 S at 1.37 Å. At a charge of 0, with one unpaired electron and 53% of the atoms' spin on one Sb and one Au, it has 1 S at 1.37 Å. At a charge of −1, it has 1 Sb at 1.83 Å and 1 Au at 1.88 Å.", "At a charge of 0 the defect can capture a hole from the valence-band top, which frees 1.46 eV. The atoms then move, by 5.0 amu^½ Å in mass-weighted distance, and give 0.17 eV to phonons, so the emission peaks at 1.29 eV. Of that relaxation, 0.02 eV is the correction for the cell's size, mostly for the ions' polarisation beyond it. The motion and its forces are only those within the cell. By the forces that set off that motion, the phonons' mean energy is 27 meV, and so the Huang–Rhys factor is 6.3. That makes the band 0.16 eV wide at half its height in the cold, and 0.23 eV at 300 K. The two states' parabolas cross 2.4 eV up, which is the classical barrier to capture without light. Any error in HSE06's gap passes into these energies. Stiff modes rule the phonons' mean energy, and far softer ones the atoms' motion, so that Huang–Rhys factor can't be trusted. In our tests in GaN, this method's emission peaks were 0.15 to 0.9 eV too low.", "The charge 0 is stable by only 0.08 eV, which is within this method's error, so it may not be stable at all. Only its likeliest places were calculated, so a lower one may have been missed. Only the nearest neighbours are listed, so longer bonds may be left out.", "The remaining notes are on the crystal's structure and ground state.", "Learned potentials relaxed some other structures of this formula and put them higher, and DFT didn't calculate them, so one may still be lower."], "on_the_method": {"known_error": "This sort of defect wasn't checked systematically, but donors' levels deeper than 0.1 eV were 0.4 eV from measured ones on average, and anion vacancies' 0.6 eV; formation energies were 0.5 eV off for Schottky and Frenkel pairs, nearly all in halides, and a like calculation of neutral oxygen vacancies was 0.8 eV off."}}, "run_times": {"this_property": ["Our DFT code, r²SCAN single point (14 atoms, 54 k-points): 14 s on 4 vCPUs (Intel Xeon).", "Our DFT code, HSE06 single point with band energies (14 atoms, 54 k-points, bands at 4 k-points): 2.9 min on 16 vCPUs (Intel Xeon).", "Our DFT code, r²SCAN single point with band energies (14 atoms, 4×4×4 k-mesh, bands at 4 k-points): 12 s on 4 vCPUs (Intel Xeon).", "Our DFT code, r²SCAN DFPT Γ-point phonons, permittivity and Born charges with their ground state (14 atoms, 54 k-points, further k-points of its own for the field's response): 61 s on 16 vCPUs (AMD EPYC).", "pydefect, finite-size charge corrections, 18 runs: 1 to 3 s each on 4 vCPUs (AMD EPYC), summing to 42 s.", "Its runs, timed or not, include those on the perfect crystal, and any on an element, but not those behind its hull of competing phases."]}}